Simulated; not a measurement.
{"formula": "Cu3NiCl8", "space_group": "C2/m", "property": "electric field gradients and quadrupole couplings", "method": {"name": "r²SCAN+U+rVV10 (U = 3 eV on Cu and 2.4 eV on Ni)", "program": "our DFT code", "known_error": "In our tests on 74 crystals, none a known magnet or with a U, 83 quadrupole couplings lay typically 10% from the measured ones, but small ones can be far off, and in four salts with nearly degenerate d orbitals Fe's Mössbauer splittings were mostly 1.6 to 3 times too large."}, "notes": ["The gradients are for atoms at rest. Vzz is the tensor's principal value of largest size. A coupling is the size of eQVzz/h, for the isotope's tabulated quadrupole moment Q (Stone, IAEA, INDC(NDS)-0833, 2021). A site's number counts its element's sites in the structure's order.", "The gradient at Ni is less sure than the known error says. In our repeats of gradients over 0.3 × 10²¹ V/m² that passed our other checks, our DFT code's and VASP's sizes differed by over a quarter at 17 of 48 sites of Ni and 12 of 44 of Ir, against 4% of all others.", "The gradients are those of the magnetic state, whose order, uneven filling of the orbitals or slight distortion can give a site a gradient or an asymmetry that the structure's symmetry forbids. Where it makes a site's atoms differ, the largest is given. An NQR line leaves out the hyperfine field of that order, which would split it.", "The remaining notes are on the crystal's structure and ground state.", "In our tests on five chlorides and bromides, the gap in r²SCAN with a U was up to 1.5 eV too narrow.", "r²SCAN+U+rVV10 can choose the wrong magnetic order, or give one to a crystal that really has none.", "Where Cu is beyond divalent, the gap and the moments can be false: r²SCAN with a U gave both to LaCuO₃, whose films are paramagnetic metals (Wang et al., arXiv:2504.07369, 2025)."], "caution": "Some of these results are doubtful; see the notes after them.", "structure": {"cell": {"a": 12.853, "b": 6.697, "c": 6.822, "beta": 123.15}, "sites": [["Cu", "2a", 0, 0, 0], ["Cu", "4e", 0.25, 0.25, 0], ["Ni", "2b", 0, 0.5, 0], ["Cl", "4i", 0.2604, 0, 0.2373], ["Cl", "4i", 0.2664, 0, 0.7786], ["Cl", "8j", 0.0052, 0.2425, 0.2416]], "relaxed_in": "r²SCAN+U+rVV10 (U = 3 eV on Cu and 2.4 eV on Ni)", "starting_structure": "a calculated one from the Alexandria database"}, "values": {"sites": {"Cu1": {"Vzz_1e21_V_per_m2": -13.8, "asymmetry": 0.0, "Vzz_axis": "at 90° to its shortest bond (to Cl)", "isotope": "63Cu", "quadrupole_coupling_size_MHz": 73.2, "highest_NQR_line_MHz": 36.6}, "Cu2": {"Vzz_1e21_V_per_m2": -16.2, "asymmetry": 0.22, "Vzz_axis": "at 90° to its shortest bond (to Cl)", "isotope": "63Cu", "quadrupole_coupling_size_MHz": 85.9, "highest_NQR_line_MHz": 43.3}, "Ni": {"Vzz_1e21_V_per_m2": 6.25, "asymmetry": 0.07, "isotope": "61Ni", "quadrupole_coupling_size_MHz": 24.5, "highest_NQR_line_MHz": 12.3}, "Cl1": {"Vzz_1e21_V_per_m2": -11.4, "asymmetry": 0.36, "isotope": "35Cl", "quadrupole_coupling_size_MHz": 22.5, "highest_NQR_line_MHz": 11.5}, "Cl2": {"Vzz_1e21_V_per_m2": -6.14, "asymmetry": 0.13, "isotope": "35Cl", "quadrupole_coupling_size_MHz": 12.1, "highest_NQR_line_MHz": 6.09}, "Cl3": {"Vzz_1e21_V_per_m2": -7.75, "asymmetry": 0.82, "isotope": "35Cl", "quadrupole_coupling_size_MHz": 15.3, "highest_NQR_line_MHz": 8.47}}}, "ground_state": {"method": "r²SCAN+U+rVV10", "program": "our DFT code", "energy_above_hull_meV_per_atom": 16, "magnetic_order": "antiferromagnetic"}, "notes_on_the_results": {"notes": ["By Löwdin's projections, Cu1's d orbitals hold 9.43 electrons, and dxy + dx²−y² − (dxz + dyz)/2 − dz² is −0.53, with z along the axis of Vzz; Cu2's d orbitals hold 9.42 electrons, and dxy + dx²−y² − (dxz + dyz)/2 − dz² is −0.54, with z along the axis of Vzz. These counts move charge from anions to cations, so they compare only between sites with like neighbours, and to about 0.03 electron. A positive imbalance makes Vzz more positive, but uneven p orbitals, which aren't counted, often outweigh it.", "Where the asymmetry is near 1, Vzz's sign and axis say little.", "The remaining notes are on the crystal's structure and ground state.", "The electrons with a U may settle in several states, and this is the lowest that a search found in this cell."]}, "run_times": {"this_property": ["Our DFT code, r²SCAN+U+rVV10 single point with electric field gradients (24 atoms, 98 k-points, spin-polarised): 54 s on 16 vCPUs (Intel Xeon).", "Our DFT code, r²SCAN+U+rVV10 single point (24 atoms, 98 k-points, spin-polarised): 70 s on 16 vCPUs (Intel Xeon).", "Together these used 33 vCPU-minutes."]}}